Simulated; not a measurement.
{"formula": "Cu2In2Te3S", "space_group": "C2", "property": "point defect", "of": {"defect": "Cr on Cu's site"}, "method": {"name": "HSE06 supercell at one k-point, with the atoms held where r²SCAN+rVV10 left them after a search in PBEsol, and corrected for its size", "program": "VASP 6.6.1, with our DFT code for the band gap and the permittivities, and pydefect 0.10.1 for the correction", "known_error": "Twelve levels of V to Ni in five semiconductors, none an oxide or halide, lay 0.2 eV too near the valence band on average and up to 0.75."}, "notes": ["Where Cr has a partly filled d or f shell, its levels are less sure, since its structures and spins come from semilocal functionals, and a hybrid too can misplace such a shell.", "Only the nearest neighbours are listed, so longer bonds may be left out.", "The remaining notes are on the crystal's structure and ground state.", "r²SCAN+rVV10 puts Cu's and Ag's filled d levels too high, so such a compound's gap is typically 0.6 to 1.1 eV too narrow, and can close.", "With spin–orbit coupling a gap in r²SCAN+rVV10 is usually too narrow, so it needn't be nearer the real one than the gap without."], "caution": "Some of these results are doubtful; see the notes after them.", "structure": {"cell": {"a": 13.473, "b": 6.014, "c": 6.04, "beta": 116.6}, "sites": [["Cu", "4c", 0.1131, 0, 0.8351], ["In", "4c", 0.1203, 0.4564, 0.3844], ["Te", "2a", 0, 0.759, 0], ["Te", "4c", 0.2492, 0.7257, 0.7884], ["S", "2b", 0, 0.2036, 0.5]], "relaxed_in": "r²SCAN+rVV10", "starting_structure": "a calculated one from the Open Quantum Materials Database"}, "values": {"host_band_gap_eV": 0.99, "stable_charges": [1, 0], "transition_levels": [{"charges": "+1/0", "above_valence_band_eV": 0.37, "below_conduction_band_eV": 0.62}]}, "ground_state": {"method": "r²SCAN+rVV10", "program": "our DFT code", "energy_above_hull_meV_per_atom": 20, "magnetic_order": "none"}, "notes_on_the_results": {"notes": ["Charges from +3 to −3 were calculated, in a supercell of 48 atoms whose images lie 11.3 Å apart. There, at one mean-value k-point, away from Γ, VASP relaxed 43 defect structures with PBEsol, and then, with r²SCAN+rVV10, the best at each charge that the defect held. A relaxation stops, often at its first step in the second functional, once it is predicted to gain under 4 meV more in the first or 8 meV in the second, and that gain is counted. One that runs out of steps may have up to 50 meV left. The size correction (after Kumagai and Oba) uses a static permittivity of 12.5 to 13.7 by axis, from our DFT code's perturbation theory with r²SCAN. That functional gives this crystal a direct gap of only 0.45 eV, so the permittivity is a rough one, from a coarse k-mesh that avoids the points of high symmetry.", "VASP then ran HSE06 on four of the defect's structures and on the perfect cell, with the atoms held. Those are the states that were stable in r²SCAN or might become so, with any other spin that lay lowest in PBEsol but that neither of the two could hold, and the hybrid hasn't tested any other charge. The valence-band top is the perfect cell's highest level, moved by r²SCAN's step from its k-point to the true top, and the gap of 1.0 eV is HSE06's by our DFT code. These values leave out spin–orbit coupling, which narrows the ground state's gap by 0.12 eV.", "As the Fermi level rises through the gap, the defect's charge goes from +1 to 0. (+1/0) lies 0.37 eV above the valence-band top and 0.62 eV below the conduction-band bottom. No negative state was found to be stable in the gap.", "Counting from the valence-band top, the study from r²SCAN+rVV10's energies, in the same gap, has (+1/0) at 0.51 eV.", "At a charge of +1, with four unpaired electrons and 93% of the atoms' spin on one Cr, it has 1 S at 2.38 Å and 3 Te at 2.67 to 2.73 Å, where Cu had 1 S at 2.27 Å and 3 Te at 2.57 to 2.60 Å. At a charge of 0, with five unpaired electrons and 92% of the atoms' spin on one Cr, it has 1 S at 2.39 Å and 3 Te at 2.73 Å, where Cu had 1 S at 2.27 Å and 3 Te at 2.57 to 2.60 Å.", "In HSE06 some of the charge is in a band at a charge of +2 and −1, so those are left out."]}, "run_times": {"this_property": ["Our DFT code, r²SCAN single point, 2 runs (8 atoms): 14 s (50 k-points) and 20 s (200 k-points) on 4 vCPUs.", "Our DFT code, r²SCAN single point with band energies, 3 runs (8 atoms): from 10 s (5×5×5 k-mesh, bands at 4 k-points) to 40 s (96 k-points, bands at 194 k-points) on 4 vCPUs, summing to 67 s.", "Our DFT code, HSE06 single point with band energies (8 atoms, 75 k-points, bands at 1 k-point): 2.0 min on 16 vCPUs (Intel Xeon).", "Our DFT code, HSE06 single point (8 atoms, 75 k-points): 62 s on 16 vCPUs (AMD EPYC).", "Our DFT code, r²SCAN DFPT permittivity and Born charges with their ground state (8 atoms, 48 k-points): 6.6 min on 4 vCPUs (AMD EPYC 9R45).", "Our DFT code, r²SCAN DFPT Γ-point phonons with their ground state (8 atoms, 48 k-points): 29 min on 4 vCPUs (AMD EPYC 9R45).", "pydefect, finite-size charge corrections, 50 runs: 2 to 3 s each on 4 vCPUs (AMD EPYC), summing to 1.8 min.", "Its runs, timed or not, include those on the perfect crystal, and the semilocal search for the defect's structures."]}}